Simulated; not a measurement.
{"formula": "CaP5", "space_group": "P2_1/m", "property": "orbital make-up of the electronic states", "method": {"name": "r²SCAN, with Löwdin's projections of the states", "program": "our DFT code", "known_error": "In our tests on 61 crystals, our DFT code and VASP agreed within 0.05 eV on a centre and 1 point on a share nine times in ten, but another choice of orbitals often changes a share by 10 to 60% of itself, and typically moves a centre by 0.1 eV, or by 0.3 for an early metal's d and 0.7 for a metal's p."}, "notes": ["Our DFT code projects the states on free atoms' orbitals, made orthogonal by Löwdin's method, and our own script averages over energy, so counts and shares are approximate.", "A shell's centre is the mean energy of the middle 80% of its filled states, over all its element's atoms, and its marks are the means around their 10% and 90% points. Its count includes its share of the bonds, so a formally empty shell has one too.", "Energies are from the Fermi level, and states are counted down to −17 eV. A shell may have gaps between its marks, so its centre is a mean and needn't be a level. Weight in a distant band can pull a mark far out, and the centre too.", "Densities of states are of both spins, and are converged to about 5%, except beside narrow peaks and in dips. Those at the Fermi level are averaged over about 0.1 eV, so beside a steep edge they take in its tail.", "The rest of the states lies in shells that aren't named, such as most elements' outer s, or in no orbital, as between the atoms. Most metals' empty p shells aren't projected on, so their neighbours' counts and shares take in part of that weight.", "The empty d shell of Ca is projected on for the shares, and not for the counts.", "The d shell of Ca is wide enough to take in part of the neighbours' states, so its weight at the Fermi level can be too high."], "caution": "The crystal's structure or ground state is in some doubt; see the notes after the results.", "structure": {"cell": {"a": 4.832, "b": 9.686, "c": 5.487, "beta": 104.74}, "sites": [["Ca", "2e", 0.0576, 0.25, 0.3743], ["P", "2e", 0.2835, 0.25, 0.9213], ["P", "4f", 0.3144, 0.5578, 0.4095], ["P", "4f", 0.3786, 0.5922, 0.0306]], "relaxed_in": "r²SCAN", "starting_structure": "a calculated one from the Alexandria database"}, "values": {"filled_shells": {"P 3p": {"electrons_per_atom": 3.6, "centre_eV": -3.94, "lower_mark_eV": -9.7, "upper_mark_eV": -1.1}}, "states_at_the_fermi_level_per_eV_per_atom": 0.28, "mean_states_per_eV_per_atom_in_ranges_from_the_fermi_level": {"−1.5 to 0 eV": 0.37, "−0.3 to 0 eV": 0.25, "0 to 0.3 eV": 0.32, "0 to 1.5 eV": 0.15}, "shares_at_the_fermi_level_percent": {"P 3p": 85, "Ca 3d": 7, "the rest": 8}, "states_at_the_fermi_level_per_eV_per_atom_of_its_element": {"Ca 3d": 0.12, "P 3p": 0.28}}, "ground_state": {"method": "r²SCAN", "program": "our DFT code", "energy_above_hull_meV_per_atom": 61, "magnetic_order": "none"}, "notes_on_the_results": {"notes": ["Within 1.5 eV of the Fermi level the density of states, per eV and atom and averaged over about 0.1 eV, is highest (0.68) at −1.00 eV. Within 1.5 eV of the Fermi level it is lowest (0.025) at +0.90 eV.", "The remaining notes are on the crystal's structure and ground state.", "Another structure of this formula, one built by analogy with a form of YbP₅, in space group P2_1, lies 16 meV per atom below the crystal."]}, "run_times": {"this_property": ["Our DFT code, r²SCAN single point with density of states, 2 runs (12 atoms, 224 k-points, 1,274-point k-mesh for the density of states): 27 to 31 s each on 16 vCPUs (AMD EPYC).", "Of these, the runs added for the analysis of the shells (methods run: r²SCAN) used 7.2 vCPU-minutes.", "Of these, the runs added for the analysis of the Fermi level (methods run: r²SCAN) used 8.3 vCPU-minutes.", "A calculation may also rest on runs that weren't added for it."]}}